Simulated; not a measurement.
{"material": "P6₃/mmc NiSb(10-10) on Pnma PdSi(011)", "family": "joints between two conductors", "design": {"substrate": "PdSi", "film": "NiSb", "fit": 1}, "method": "One abrupt interface between two stoichiometric slabs in vacuum, at 0 K, with the film strained to the substrate. Indices are on the axes of each space group's standard setting. Each crystal was relaxed beforehand in r²SCAN+rVV10 in VASP. The learned potential PET-MAD ranked its faces and endings, and with D3 chose the arrangement, and but for magnetic metals and some other magnets set the film's thinning and inner displacements and each slab's far face, which DFT holds as they are. r²SCAN+rVV10 in our DFT code (PAW, 480 eV, dipole correction) relaxed up to 6 Å on each side of the interface, and the same atoms of each slab alone, for up to three pairs of endings. The values are those of the pair with the highest work of separation less the cost of its two cuts, which is the potential's less what the bare slabs gain in DFT.", "check_against_measurements": {"summary": "The works were compared with published values for 30 pairs. The 6 pairs of solid elements, whose values rest on estimated surface energies, were 0.27 J/m² off (root mean square), but the 24 of a metal on a carbide, nitride or boride, mostly measured as liquid drops and then raised by 28% (the median by which the solid metals' calculated surface energies exceed their liquids' measured surface tensions), were 1.3 J/m² too high on average, and their differences hardly beat predicting none (1.15 against 1.26 J/m²). The work functions of 41 faces, nearly all of elements, were 0.31 eV off, and 0.11 eV too low on average. Works between other compounds, and the distance, are unchecked. About a fifth of the library was added after this comparison: most of its magnets, ordered alloys and semimetals, every crystal of over 24 atoms, and those with Pr, Nd or a noble gas.", "properties": {"work of separation": {"bar": "missed, with an error in a change of 1.18 J/m², against a bar of 0.45 and 1.44 for predicting no change", "least_change_taken_as_resolved": "1.45 J/m²"}, "contact potential": {"bar": "missed, with an error in a change of 0.41 eV, against a bar of 0.30 and 0.82 for predicting no change", "least_change_taken_as_resolved": "0.45 eV"}}}, "warnings": ["Nothing tests how far the two crystals would react in time, or whether this interface could be grown. Other faces, endings or oxygen contents can give very different values."], "substrate": {"formula": "PdSi", "space_group": "Pnma", "lattice_lengths_A": [5.599, 3.411, 6.148], "face": "(011)", "cells_in_the_ending": 1, "outer_planes_before_relaxing": "Si₂, Pd₂ at 0.8 Å, Pd₂ at 1.1 Å, Si₂ at 1.9 Å", "on_the_relaxed_bare_face": "each element's outermost atom lies at a depth of 0.0 Å for Si and 0.8 Å for Pd", "bare_work_function_eV": 4.85}, "film": {"formula": "NiSb", "space_group": "P6_3/mmc", "lattice_lengths_A": [3.915, 3.915, 5.102], "face": "(10-10)", "cells_in_the_ending": 1, "outer_planes_before_relaxing": "Sb, Ni₂ at 1.1 Å, Sb at 2.3 Å", "on_the_relaxed_bare_face": "each element's outermost atom lies at a depth of 0.0 Å for Sb and 1.2 Å for Ni", "note": "The lattice lengths are the unstrained crystal's, and the bare levels the strained film's.", "bare_work_function_eV": 4.73}, "fit": "6 cells of NiSb(10-10) on 3 of PdSi(011), with [2-423] along [11-1], in 118.1 Å² and 192 atoms; the film is strained by +3.1% and −4.4% in the plane and +1.0% along its normal", "values": {"work_of_separation_J_per_m2": 1.52, "shortest_distance_across_A": 2.25, "contact_potential_eV": -0.12}, "standard_errors": {}, "definitions": {"work_of_separation_J_per_m2": "The energy to part the interface into two relaxed slabs, with the film still strained.", "shortest_distance_across_A": "The shortest distance between an atom of the substrate and one of the film.", "contact_potential_eV": "The film's work function less the substrate's, on the bare faces that join."}, "search": ["the learned potential PET-MAD, with D3's dispersion, relaxed 32 placings, and has a work of separation of 1.64 J/m² for this one", "PdSi ends, before relaxing and in one cell of its face, in Si₂, Pd₂ at 0.8 Å, Pd₂ at 1.1 Å, Si₂ at 1.9 Å", "NiSb ends, before relaxing and in one cell of its face, in Sb, Ni₂ at 1.1 Å, Sb at 2.3 Å"], "other_endings": [], "bonding": "shortest distance across 2.25 Å (Ni–Si, the film's atom first); contacts within 1.17 times their covalent radii and 0.7 Å of both atoms' shortest: Ni–Si 5.1 per nm² at 2.25–2.46 Å, Sb–Si 3.4 per nm² at 2.48–2.71 Å, Sb–Pd 6.8 per nm² at 2.63–3.16 Å", "structure": {"cell_A": [[5.599, 7.031, 0.0], [-11.198, 7.031, 0.0], [0.0, 0.0, 38.4]], "symbols": "Si Si Pd Pd Pd Pd Si Si Si Si Pd Pd Pd Pd Si Si Si Si Pd Pd Pd Pd Si Si Si Si Pd Pd Pd Pd Si Si Si Si Pd Pd Pd Pd Si Si Si Si Pd Pd Pd Pd Si Si Si Si Pd Pd Pd Pd Si Si Si Si Pd Pd Pd Pd Si Si Si Si Pd Pd Pd Pd Si Si Si Si Pd Pd Pd Pd Si Si Si Si Pd Pd Pd Pd Si Si Si Si Pd Pd Pd Pd Si Si Sb Ni Ni Sb Sb Ni Ni Sb Sb Ni Ni Sb Sb Ni Ni Sb Sb Ni Ni Sb Sb Ni Ni Sb Sb Ni Ni Sb Sb Ni Ni Sb Sb Ni Ni Sb Sb Ni Ni Sb Sb Ni Ni Sb Sb Ni Ni Sb Sb Ni Ni Sb Sb Ni Ni Sb Sb Ni Ni Sb Sb Ni Ni Sb Sb Ni Ni Sb Sb Ni Ni Sb Sb Ni Ni Sb Sb Ni Ni Sb Sb Ni Ni Sb Sb Ni Ni Sb Sb Ni Ni Sb Sb Ni Ni Sb", "substrate_atoms": 96, "positions_from_the_learned_potential_A": [[-3.74, 7.65, 6.94], [-4.65, 11.17, 6.94], [-2.8, 9.78, 7.68], [-5.59, 6.27, 7.68], [-8.47, 5.57, 7.97], [-5.53, 9.08, 7.96], [-1.8, 7.66, 8.56], [-6.6, 4.15, 8.57], [-3.79, 9.13, 9.75], [-4.61, 12.64, 9.75], [-2.77, 11.24, 10.52], [-0.03, 7.73, 10.52], [-8.4, 7.08, 10.82], [-5.59, 10.59, 10.82], [-1.83, 9.18, 11.6], [-6.57, 5.67, 11.6], [-3.75, 10.73, 12.68], [-4.61, 7.19, 12.67], [-8.37, 5.81, 13.46], [-0.01, 9.31, 13.49], [-2.81, 8.66, 13.75], [-5.56, 12.19, 13.71], [-1.8, 10.78, 14.56], [-0.97, 7.25, 14.58], [-3.71, 12.2, 15.7], [-4.55, 8.76, 15.62], [-2.74, 7.4, 16.3], [-5.6, 3.78, 16.38], [-2.74, 10.23, 16.7], [-5.54, 13.68, 16.56], [-7.18, 5.21, 17.95], [-0.78, 8.68, 17.57], [-9.34, 7.65, 6.94], [0.95, 4.14, 6.94], [-8.4, 9.78, 7.68], [-5.59, 13.3, 7.68], [2.73, 5.57, 7.97], [0.07, 2.05, 7.96], [-7.4, 7.66, 8.56], [-6.6, 11.18, 8.57], [-9.39, 9.13, 9.75], [0.99, 5.61, 9.75], [2.83, 4.21, 10.52], [-5.63, 7.73, 10.52], [2.79, 7.08, 10.82], [0.01, 3.56, 10.82], [-7.43, 9.18, 11.6], [-6.57, 12.7, 11.6], [1.79, 3.7, 12.67], [-10.21, 7.23, 12.67], [2.79, 5.81, 13.44], [-5.6, 9.32, 13.42], [-8.44, 8.67, 13.74], [-0.0, 5.15, 13.8], [-7.42, 10.79, 14.4], [-6.59, 7.25, 14.51], [1.72, 5.25, 15.66], [0.91, 1.69, 15.68], [-8.4, 7.3, 16.29], [-5.65, 10.85, 16.17], [-8.46, 10.12, 16.45], [-0.1, 6.54, 16.73], [3.77, 5.19, 17.04], [-6.59, 8.78, 17.0], [1.86, 7.65, 6.94], [-4.65, 4.14, 6.94], [-2.8, 2.75, 7.68], [0.0, 6.27, 7.68], [-2.87, 5.57, 7.97], [0.07, 9.08, 7.96], [3.8, 7.66, 8.56], [-1.0, 4.15, 8.57], [1.81, 9.13, 9.75], [-4.61, 5.61, 9.75], [-2.77, 4.21, 10.52], [-0.03, 0.69, 10.52], [-2.81, 7.08, 10.82], [-5.59, 3.56, 10.82], [-1.83, 2.15, 11.6], [-0.97, 5.67, 11.6], [-3.78, 3.69, 12.68], [0.95, 7.21, 12.68], [-2.78, 5.79, 13.46], [-0.03, 2.3, 13.45], [2.77, 8.67, 13.73], [-5.57, 5.14, 13.78], [-1.84, 3.73, 14.61], [4.62, 7.27, 14.48], [-3.74, 5.22, 15.69], [0.98, 8.68, 15.71], [2.89, 7.35, 16.25], [-0.08, 3.71, 16.36], [-2.82, 3.14, 16.75], [-5.61, 6.58, 16.56], [-2.46, 5.66, 17.85], [-1.24, 1.64, 17.85], [0.36, 7.59, 31.46], [-1.01, 5.87, 30.27], [-2.01, 8.14, 30.27], [-4.31, 8.76, 29.32], [-1.51, 7.01, 28.07], [-2.9, 5.24, 26.97], [-3.84, 7.6, 26.97], [-2.44, 9.35, 25.83], [0.36, 7.59, 24.71], [-1.07, 5.83, 23.57], [-1.94, 8.17, 23.56], [-4.28, 8.72, 22.57], [-1.48, 6.98, 21.24], [0.82, 6.44, 20.23], [-0.26, 8.76, 19.87], [-2.73, 9.46, 19.21], [-1.51, 1.73, 31.46], [2.72, 7.04, 30.27], [1.73, 9.31, 30.27], [-0.57, 9.93, 29.32], [2.23, 8.18, 28.07], [0.83, 6.42, 26.97], [-0.11, 8.77, 26.97], [-4.31, 3.49, 25.83], [-1.51, 1.74, 24.71], [2.69, 7.05, 23.55], [1.76, 9.36, 23.51], [-0.56, 9.9, 22.35], [2.18, 8.3, 21.18], [-0.98, 0.65, 20.0], [-1.94, 2.88, 19.79], [-4.42, 3.53, 18.94], [-3.37, 6.42, 31.46], [-4.74, 4.7, 30.27], [-5.74, 6.97, 30.27], [-8.04, 7.59, 29.32], [-5.24, 5.84, 28.07], [-1.04, 11.1, 26.97], [-7.57, 6.43, 26.97], [-6.17, 8.18, 25.83], [-3.37, 6.42, 24.71], [-4.77, 4.64, 23.58], [-5.71, 6.98, 23.59], [-8.02, 7.56, 22.45], [-5.21, 5.76, 21.31], [-2.87, 5.21, 20.02], [-3.82, 7.55, 20.33], [-6.11, 8.17, 19.34], [-5.24, 11.11, 31.46], [-6.61, 9.38, 30.27], [3.59, 4.63, 30.27], [1.29, 5.25, 29.32], [-7.1, 10.52, 28.07], [-8.5, 8.76, 26.97], [1.76, 4.09, 26.97], [3.16, 5.84, 25.83], [-5.24, 11.11, 24.71], [-6.65, 9.35, 23.59], [3.62, 4.68, 23.58], [1.26, 5.3, 22.51], [-7.13, 10.53, 21.31], [-4.84, 9.94, 20.47], [-5.65, 12.35, 20.32], [3.16, 5.81, 19.35], [-7.11, 5.25, 31.46], [-2.88, 10.56, 30.27], [-3.87, 12.83, 30.27], [5.03, 6.42, 29.32], [-3.37, 11.69, 28.07], [-4.77, 9.93, 26.97], [-5.71, 12.29, 26.97], [-9.9, 7.01, 25.83], [-7.1, 5.25, 24.71], [-2.88, 10.53, 23.58], [-3.84, 12.88, 23.61], [4.99, 6.49, 22.45], [-3.39, 11.74, 21.34], [-1.1, 11.15, 20.12], [-7.59, 6.34, 20.04], [-9.85, 6.97, 18.97], [2.23, 2.9, 31.46], [0.86, 1.18, 30.27], [-0.14, 3.45, 30.27], [-2.44, 4.08, 29.32], [0.36, 2.32, 28.07], [4.56, 7.59, 26.97], [-1.97, 2.91, 26.97], [-0.57, 4.66, 25.83], [2.23, 2.91, 24.71], [0.83, 1.16, 23.59], [-0.13, 3.49, 23.54], [-2.43, 4.09, 22.32], [0.37, 2.29, 21.29], [-8.54, 8.7, 20.26], [1.79, 4.07, 20.39], [-0.23, 4.58, 18.92]], "relaxed_positions_A": [[-3.74, 7.65, 6.94], [-4.65, 11.17, 6.94], [-2.8, 9.78, 7.68], [-5.59, 6.27, 7.68], [-8.47, 5.57, 7.97], [-5.53, 9.08, 7.96], [-1.8, 7.66, 8.56], [-6.6, 4.15, 8.57], [-3.79, 9.13, 9.75], [-4.61, 12.64, 9.75], [-2.77, 11.24, 10.52], [-0.03, 7.73, 10.52], [-8.4, 7.08, 10.82], [-5.59, 10.59, 10.82], [-1.83, 9.18, 11.6], [-6.57, 5.67, 11.6], [-3.78, 10.74, 12.69], [-4.58, 7.22, 12.68], [-8.37, 5.8, 13.5], [-0.03, 9.29, 13.51], [-2.82, 8.69, 13.77], [-5.56, 12.22, 13.73], [-1.77, 10.79, 14.6], [-1.01, 7.25, 14.62], [-3.7, 12.23, 15.75], [-4.56, 8.79, 15.67], [-2.75, 7.43, 16.38], [-5.61, 3.81, 16.43], [-2.73, 10.27, 16.75], [-5.53, 13.69, 16.58], [-7.11, 5.17, 18.04], [-0.73, 8.7, 17.62], [-9.34, 7.65, 6.94], [0.95, 4.14, 6.94], [-8.4, 9.78, 7.68], [-5.59, 13.3, 7.68], [2.73, 5.57, 7.97], [0.07, 2.05, 7.96], [-7.4, 7.66, 8.56], [-6.6, 11.18, 8.57], [-9.39, 9.13, 9.75], [0.99, 5.61, 9.75], [2.83, 4.21, 10.52], [-5.63, 7.73, 10.52], [2.79, 7.08, 10.82], [0.01, 3.56, 10.82], [-7.43, 9.18, 11.6], [-6.57, 12.7, 11.6], [1.76, 3.72, 12.67], [-10.19, 7.24, 12.68], [2.8, 5.8, 13.46], [-5.61, 9.31, 13.45], [-8.45, 8.7, 13.74], [0.01, 5.17, 13.82], [-7.4, 10.79, 14.44], [-6.62, 7.26, 14.55], [1.69, 5.3, 15.71], [0.88, 1.73, 15.73], [-8.42, 7.36, 16.31], [-5.65, 10.87, 16.25], [-8.48, 10.18, 16.5], [-0.11, 6.58, 16.78], [3.78, 5.26, 17.07], [-6.62, 8.81, 17.05], [1.86, 7.65, 6.94], [-4.65, 4.14, 6.94], [-2.8, 2.75, 7.68], [0.0, 6.27, 7.68], [-2.87, 5.57, 7.97], [0.07, 9.08, 7.96], [3.8, 7.66, 8.56], [-1.0, 4.15, 8.57], [1.81, 9.13, 9.75], [-4.61, 5.61, 9.75], [-2.77, 4.21, 10.52], [-0.03, 0.69, 10.52], [-2.81, 7.08, 10.82], [-5.59, 3.56, 10.82], [-1.83, 2.15, 11.6], [-0.97, 5.67, 11.6], [-3.81, 3.7, 12.69], [0.98, 7.22, 12.68], [-2.76, 5.79, 13.48], [-0.05, 2.3, 13.47], [2.75, 8.7, 13.75], [-5.56, 5.17, 13.8], [-1.81, 3.74, 14.64], [4.58, 7.29, 14.52], [-3.78, 5.26, 15.69], [0.99, 8.72, 15.73], [2.9, 7.41, 16.33], [-0.1, 3.74, 16.47], [-2.84, 3.2, 16.77], [-5.62, 6.62, 16.62], [-2.45, 5.62, 17.84], [-1.25, 1.74, 17.93], [0.37, 7.59, 31.5], [-1.0, 5.86, 30.31], [-1.99, 8.14, 30.31], [-4.29, 8.76, 29.36], [-1.49, 7.0, 28.11], [-2.89, 5.24, 27.01], [-3.83, 7.6, 27.01], [-2.43, 9.35, 25.87], [0.37, 7.59, 24.75], [-1.05, 5.83, 23.61], [-1.94, 8.17, 23.6], [-4.27, 8.72, 22.58], [-1.46, 6.98, 21.29], [0.83, 6.44, 20.28], [-0.25, 8.76, 19.92], [-2.7, 9.48, 19.26], [-1.49, 1.73, 31.5], [2.74, 7.04, 30.31], [1.74, 9.31, 30.31], [-0.56, 9.93, 29.36], [2.24, 8.17, 28.11], [0.84, 6.41, 27.01], [-0.1, 8.77, 27.01], [-4.29, 3.49, 25.87], [-1.49, 1.73, 24.75], [2.71, 7.03, 23.59], [1.76, 9.36, 23.56], [-0.54, 9.89, 22.4], [2.19, 8.28, 21.24], [-0.92, 0.65, 20.01], [-1.9, 2.89, 20.01], [-4.37, 3.52, 19.02], [-3.36, 6.41, 31.5], [-4.73, 4.69, 30.31], [-5.73, 6.96, 30.31], [-8.03, 7.59, 29.36], [-5.23, 5.83, 28.11], [-1.02, 11.1, 27.01], [-7.56, 6.42, 27.01], [-6.16, 8.17, 25.87], [-3.36, 6.42, 24.75], [-4.74, 4.64, 23.61], [-5.72, 6.98, 23.62], [-8.02, 7.55, 22.46], [-5.18, 5.77, 21.36], [-2.82, 5.22, 20.02], [-3.79, 7.55, 20.35], [-6.08, 8.11, 19.37], [-5.23, 11.1, 31.5], [-6.6, 9.38, 30.31], [3.61, 4.62, 30.31], [1.3, 5.24, 29.36], [-7.09, 10.52, 28.11], [-8.49, 8.75, 27.01], [1.77, 4.08, 27.01], [3.17, 5.83, 25.87], [-5.23, 11.1, 24.75], [-6.63, 9.34, 23.61], [3.64, 4.67, 23.61], [1.27, 5.29, 22.54], [-7.11, 10.52, 21.33], [-4.84, 9.93, 20.47], [-5.65, 12.35, 20.32], [3.15, 5.84, 19.39], [-7.09, 5.24, 31.5], [-2.86, 10.55, 30.31], [-3.86, 12.82, 30.31], [5.04, 6.41, 29.36], [-3.36, 11.69, 28.11], [-4.76, 9.93, 27.01], [-5.7, 12.28, 27.01], [-9.89, 7.0, 25.87], [-7.09, 5.25, 24.75], [-2.87, 10.52, 23.62], [-3.85, 12.87, 23.63], [5.02, 6.48, 22.46], [-3.39, 11.73, 21.38], [-1.07, 11.14, 20.22], [-7.6, 6.33, 20.07], [-9.84, 6.96, 18.98], [2.24, 2.9, 31.5], [0.87, 1.18, 30.31], [-0.13, 3.45, 30.31], [-2.43, 4.07, 29.36], [0.37, 2.31, 28.11], [4.58, 7.58, 27.01], [-1.96, 2.91, 27.01], [-0.56, 4.66, 25.87], [2.24, 2.9, 24.75], [0.86, 1.15, 23.62], [-0.12, 3.49, 23.59], [-2.42, 4.09, 22.36], [0.39, 2.29, 21.35], [-8.52, 8.69, 20.26], [1.82, 4.06, 20.42], [-0.26, 4.58, 19.03]], "largest_force_eV_per_A": 0.041}, "run_times": ["structure search with the learned potential PET-MAD and D3 (192 atoms): 346 s on 16 vCPUs (AMD EPYC).", "r²SCAN+rVV10 relaxation of a slab in our DFT code, 3 runs (96 to 192 atoms): 145 to 968 s each on 16 vCPUs (AMD EPYC, Intel Xeon).", "r²SCAN+rVV10 single point of a slab in our DFT code (192 atoms): 455 s on 60 vCPUs (AMD EPYC).", "r²SCAN+rVV10 single point of a slab in our DFT code, 2 runs (96 atoms): 116 to 283 s each on 16 vCPUs (AMD EPYC)."]}